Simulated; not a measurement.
{"formula": "Fe2RhPd2Pt", "space_group": "Pmc2_1", "property": "Bader charges", "method": {"name": "r²SCAN, with Bader's analysis of the density", "program": "our DFT code", "known_error": "In our tests on over 100 crystals, our DFT code's and VASP's mean charges of an element differed by 0.01 e in the median, and by about 0.3 e at most, in perchlorates, where our DFT code's match a calculation with all the electrons."}, "notes": ["A Bader charge is not an oxidation state: in a salt it's usually smaller, and in an alloy it also counts how the atoms share the space.", "Our own script averages the atoms' charges, and gives any maximum of the density on a bond between two like atoms of a non-metal or metalloid to those atoms.", "Electrons between the atoms, as in an electride, count as an atom's unless the density has a maximum there.", "The values leave out spin–orbit coupling.", "The remaining notes are on the crystal's structure and ground state.", "r²SCAN puts the magnetic metals Cr, Fe and Co too low in energy beside many of their compounds, so one that has been made can seem unstable, most of all where that element is among its competing phases.", "The magnetic orders were compared without spin–orbit coupling, which is strong on Rh, and can change which is lowest.", "r²SCAN can give a metal moments that are too large, or that the real one lacks, and can choose the wrong order."], "values": {"mean_charges_e": {"Fe": 0.84, "Rh": -0.25, "Pd": -0.34, "Pt": -0.75}, "mean_basin_volumes_Å3": {"Fe": 10.1, "Rh": 15.2, "Pd": 15.8, "Pt": 18.1}}, "structure": {"cell": {"a": 4.039, "b": 7.897, "c": 5.334}, "sites": [["Fe", "2a", 0, 0.1575, 0], ["Fe", "2b", 0.5, 0.3533, 0.3211], ["Rh", "2a", 0, 0.4704, 0.0959], ["Pd", "2a", 0, 0.1787, 0.5062], ["Pd", "2b", 0.5, 0.0247, 0.2279], ["Pt", "2b", 0.5, 0.3217, 0.8131]], "relaxed_in": "r²SCAN", "starting_structure": "a calculated one from the Alexandria database"}, "ground_state": {"method": "r²SCAN", "program": "our DFT code", "energy_above_hull_meV_per_atom": 15, "magnetic_order": "ferromagnetic"}, "run_times": {"this_property": ["Our DFT code, r²SCAN single point with Bader charges (12 atoms, 504 k-points, spin-polarised): 87 s on 16 vCPUs (AMD EPYC)."]}}